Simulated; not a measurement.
{"formula": "Sr3Zn4Ga4", "space_group": "Immm", "property": "relaxed structure and formation energy", "method": {"name": "r²SCAN", "program": "dft", "known_error": "On alloys and other crystals with few anions or none in our tests, it missed measured formation enthalpies by 0.05 eV per atom and volumes by 1.5% on average. Its competing phases and elements may have used any of our builds. Put on one zero, their energies agreed within 0.13 meV per atom in nine of ten, but about one magnetic run in fifty ended in another state."}, "notes": ["A learned potential took the relaxation's first steps, and DFT finished it. No distortion of lower symmetry was looked for, except any that an order of spins or orbitals brings, so the crystal may be unstable against one.", "The hull is built from a list of measured and predicted phases of these elements, in the same method. Most of those were relaxed by a learned potential and then loosely by DFT, which in a few left the potential's cell as it was.", "The states at the Fermi level are averaged over about 0.1 eV.", "A label such as Sr1 counts that element's sites, in the structure's order.", "The formation energy is relative to fcc Sr (ferromagnetic in r²SCAN, unlike the real metal; the moments lower that metal by about 8 meV per Sr atom), hcp Zn and α-Ga.", "Our list of phases has no other structure of this formula, so none was compared."], "structure": {"cell": {"a": 4.361, "b": 4.417, "c": 26.065}, "sites": [["Sr", "2a", 0, 0, 0], ["Sr", "4j", 0.5, 0, 0.349], ["Zn", "4i", 0, 0, 0.2503], ["Zn", "4j", 0.5, 0, 0.0977], ["Ga", "4i", 0, 0, 0.45], ["Ga", "4j", 0.5, 0, 0.1961]], "relaxed_in": "r²SCAN", "before_relaxation": {"source": "a calculated one from the Alexandria database", "space_group": "Immm", "cell": {"a": 4.421, "b": 4.467, "c": 26.207}, "sites": [["Sr", "2a", 0, 0, 0], ["Sr", "4j", 0.5, 0, 0.3492], ["Zn", "4i", 0, 0, 0.2502], ["Zn", "4j", 0.5, 0, 0.0974], ["Ga", "4i", 0, 0, 0.4501], ["Ga", "4j", 0.5, 0, 0.1959]]}}, "values": {"formation_energy_eV_per_atom": -0.416, "energy_above_hull_meV_per_atom": 29, "cohesive_energy_eV_per_atom": 2.47, "band_gap_eV": 0.0, "states_at_fermi_level_per_eV_per_atom": 0.45, "unenhanced_sommerfeld_coefficient_mJ_per_K2_per_mol_of_atoms": 1.07, "density_g_per_cm3": 5.31, "volume_Å3_per_atom": 22.82, "magnetic_order": "none", "dimensions_of_bonding": 3, "is_polar": false, "nearest_neighbours_Å": {"Zn–Ga": 2.53, "Sr–Ga": 3.32, "Sr–Zn": 3.35}, "neighbours": {"Sr1": "4 Zn at 3.35 Å and 8 Ga at 3.37 Å", "Sr2": "6 Ga (4 at 3.32 and 2 at 3.42 Å) and 8 Zn (2 at 3.37 and 6 at 3.40 Å)", "Zn1": "4 Ga (2 at 2.60 and 2 at 2.61 Å), 4 Zn at 3.10 Å and 4 Sr (2 at 3.37 and 2 at 3.40 Å) [distorted cuboctahedron]", "Zn2": "3 Ga (2 at 2.53 and 1 at 2.56 Å) and 6 Sr (2 at 3.35 and 4 at 3.40 Å)", "Ga1": "2 Zn at 2.53 Å, 1 Ga at 2.61 Å and 6 Sr (4 at 3.37 and 2 at 3.42 Å)", "Ga2": "5 Zn (1 at 2.56, 2 at 2.60 and 2 at 2.61 Å) and 4 Sr at 3.32 Å"}, "lowest_mixture_of_other_formulas": [{"formula": "SrGa2", "space_group": "P6/mmm", "share_of_atoms": 0.455, "formation_energy_eV_per_atom": -0.602, "structure_is_from": "the Materials Project"}, {"formula": "SrZn5", "space_group": "Pnma", "share_of_atoms": 0.364, "formation_energy_eV_per_atom": -0.26, "structure_is_from": "the Materials Project"}, {"formula": "SrZnGa", "space_group": "Imm2", "share_of_atoms": 0.182, "formation_energy_eV_per_atom": -0.426, "structure_is_from": "OQMD"}], "energy_above_that_mixture_meV_per_atom": 29}, "notes_on_the_results": {"notes": ["The relaxed crystal is itself among the listed phases, one from Alexandria.", "No lower state came from starting with parallel or opposed spins."]}, "run_times": {"relaxation_and_ground_state": ["The learned potential PET-MAD, first guess at the structure, which DFT may not use (11 atoms): 13 s on 4 vCPUs (AMD EPYC).", "r²SCAN single point, 9 runs (11 atoms): from 11 s (120 k-points, light settings) to 32 s (120 k-points, spin-polarised, light settings) on 4 vCPUs (AMD EPYC), summing to 3.0 min.", "r²SCAN single point, 3 runs: from 12 s (11 atoms, 400 k-points) to 30 s (22 atoms, 64 k-points, spin-polarised, light settings) on 16 vCPUs (AMD EPYC), summing to 67 s.", "r²SCAN relaxation, 2 runs (11 atoms): 10 s (144 k-points, 5 steps) and 20 s (400 k-points, 4 steps) on 16 vCPUs (AMD EPYC).", "r²SCAN single point with band energies (11 atoms, 200 k-points, bands at 171 k-points): 20 s on 16 vCPUs (AMD EPYC).", "Together these used 44 vCPU-minutes."]}}